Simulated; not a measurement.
{"formula": "BaNd2FeS5", "space_group": "I4/mcm", "property": "infrared spectrum", "method": {"name": "r²SCAN+U (U = 2.5 eV on Fe), from the harmonic vibrations at Γ and the Born charges, with those charges from Berry phases, and with the electronic permittivity in PBEsol+U (U = 3.5 eV on Fe)", "program": "our DFT code", "known_error": "In our tests of r²SCAN on 200 measured infrared and Raman lines of 41 crystals, half of the frequencies were within 1.6% and nine in ten within 7%, soft ones worst, but no intensity was compared with a measurement; none of those tests used our PAW files with 4f in the core or was on a magnet or was in r²SCAN+U."}, "notes": ["By symmetry, the optical modes are 5A1 + 5B1 + 5B2, seen in Raman spectra alone; 8A2, seen in infrared spectra alone; and 14E, seen in both Raman and infrared spectra.", "Only a few kinds of bond are examined in naming a mode's motion, so it may also stretch others.", "The magnetic order has less symmetry than the atoms, and the modes are averaged over its domains, so any splitting that it causes is left out.", "The lines are at their harmonic, transverse frequencies, and a negative one is imaginary. Stability away from Γ wasn't calculated. Intensities are areas, averaged over directions and for a mole of the formula as it's written. A relative one has the largest as 100, and is null where symmetry forbids the line. Brackets give the direction of the field that is absorbed. Only the main shares of the kinetic energy are given.", "The remaining notes are on the crystal's structure and ground state.", "Nd is calculated as trivalent, with its 4f electrons held in the core, so their moment and levels are left out. Its PAW file is pslibrary's, regenerated with an added f projector that was set by agreement with VASP.", "r²SCAN can choose the wrong magnetic order, or give one to a crystal that really has none."], "caution": "Some of these results are doubtful; see the notes after them.", "values": {"infrared_active_lines": 22, "strongest_line_cm-1": null, "as_calculated_for_the_unstable_structure": {"strongest_line_cm-1": null, "its_intensity_km_per_mol": null, "total_intensity_km_per_mol": 8484, "highest_polar_longitudinal_frequency_cm-1": 392, "lines": [{"frequency_cm-1": -138, "symmetry": "A2 (∥ c)", "relative_intensity": 100, "raman_active": false, "kinetic_energy": "S 62%, Fe 27%", "motion": "stretches Nd–S"}, {"frequency_cm-1": 59, "symmetry": "A2 (∥ c)", "relative_intensity": 0, "raman_active": false, "kinetic_energy": "Ba 91%"}, {"frequency_cm-1": 64, "symmetry": "E (⊥ c)", "relative_intensity": 0, "raman_active": true, "kinetic_energy": "Ba 82%, Nd 17%"}, {"frequency_cm-1": 72, "symmetry": "E (⊥ c)", "relative_intensity": 0, "raman_active": true, "kinetic_energy": "Nd 57%, Fe 26%"}, {"frequency_cm-1": 75, "symmetry": "A2 (∥ c)", "relative_intensity": 7, "raman_active": false, "kinetic_energy": "Ba 76%, S 16%"}, {"frequency_cm-1": 77, "symmetry": "B1", "relative_intensity": null, "raman_active": true, "kinetic_energy": "Nd 98%"}, {"frequency_cm-1": 77, "symmetry": "E (⊥ c)", "relative_intensity": 0, "raman_active": true, "kinetic_energy": "Ba 74%, Nd 23%"}, {"frequency_cm-1": 88, "symmetry": "B1", "relative_intensity": null, "raman_active": true, "kinetic_energy": "Nd 99%"}, {"frequency_cm-1": 93, "symmetry": "A1", "relative_intensity": null, "raman_active": true, "kinetic_energy": "S 100%"}, {"frequency_cm-1": 95, "symmetry": "E (⊥ c)", "relative_intensity": 0, "raman_active": true, "kinetic_energy": "Nd 76%"}, {"frequency_cm-1": 97, "symmetry": "B2", "relative_intensity": null, "raman_active": true, "kinetic_energy": "Nd 50%, Fe 34%, S 16%"}, {"frequency_cm-1": 118, "symmetry": "E (⊥ c)", "relative_intensity": 0, "raman_active": true, "kinetic_energy": "S 73%", "motion": "turns FeS₄ groups"}, {"frequency_cm-1": 123, "symmetry": "B2", "relative_intensity": null, "raman_active": true, "kinetic_energy": "S 93%", "motion": "turns FeS₄ groups"}, {"frequency_cm-1": 124, "symmetry": "A2 (∥ c)", "relative_intensity": 0, "raman_active": false, "kinetic_energy": "Nd 80%"}, {"frequency_cm-1": 127, "symmetry": "A1", "relative_intensity": null, "raman_active": true, "kinetic_energy": "Nd 98%"}, {"frequency_cm-1": 133, "symmetry": "E (⊥ c)", "relative_intensity": 35, "raman_active": true, "kinetic_energy": "S 56%, Nd 26%", "motion": "shifts FeS₄ groups"}, {"frequency_cm-1": 135, "symmetry": "E (⊥ c)", "relative_intensity": 9, "raman_active": true, "kinetic_energy": "S 82%, Fe 16%", "motion": "stretches Nd–S"}, {"frequency_cm-1": 148, "symmetry": "A2 (∥ c)", "relative_intensity": 2, "raman_active": false, "kinetic_energy": "S 93%"}, {"frequency_cm-1": 150, "symmetry": "B1", "relative_intensity": null, "raman_active": true, "kinetic_energy": "S 98%", "motion": "bends FeS₄ groups"}, {"frequency_cm-1": 153, "symmetry": "E (⊥ c)", "relative_intensity": 0, "raman_active": true, "kinetic_energy": "S 55%, Fe 28%"}, {"frequency_cm-1": 159, "symmetry": "A2 (∥ c)", "relative_intensity": 0, "raman_active": false, "kinetic_energy": "S 86%", "motion": "turns FeS₄ groups"}, {"frequency_cm-1": 160, "symmetry": "E (⊥ c)", "relative_intensity": 0, "raman_active": true, "kinetic_energy": "S 51%, Fe 29%, Nd 19%"}, {"frequency_cm-1": 164, "symmetry": "B1", "relative_intensity": null, "raman_active": true, "kinetic_energy": "S 100%", "motion": "bends FeS₄ groups"}, {"frequency_cm-1": 177, "symmetry": "E (⊥ c)", "relative_intensity": 0, "raman_active": true, "kinetic_energy": "S 71%, Fe 20%", "motion": "bends FeS₄ groups"}, {"frequency_cm-1": 188, "symmetry": "B2", "relative_intensity": null, "raman_active": true, "kinetic_energy": "S 85%", "motion": "shifts FeS₄ groups"}, {"frequency_cm-1": 198, "symmetry": "A2 (∥ c)", "relative_intensity": 0, "raman_active": false, "kinetic_energy": "Fe 46%, Nd 39%"}, {"frequency_cm-1": 210, "symmetry": "B2", "relative_intensity": null, "raman_active": true, "kinetic_energy": "Fe 39%, Nd 38%, S 23%"}, {"frequency_cm-1": 211, "symmetry": "A1", "relative_intensity": null, "raman_active": true, "kinetic_energy": "S 100%", "motion": "bends FeS₄ groups"}, {"frequency_cm-1": 213, "symmetry": "E (⊥ c)", "relative_intensity": 14, "raman_active": true, "kinetic_energy": "S 95%", "motion": "stretches Nd–S"}, {"frequency_cm-1": 217, "symmetry": "A1", "relative_intensity": null, "raman_active": true, "kinetic_energy": "S 100%", "motion": "bends FeS₄ groups"}, {"frequency_cm-1": 252, "symmetry": "E (⊥ c)", "relative_intensity": 0, "raman_active": true, "kinetic_energy": "S 98%", "motion": "stretches Nd–S"}, {"frequency_cm-1": 325, "symmetry": "A2 (∥ c)", "relative_intensity": 34, "raman_active": false, "kinetic_energy": "S 91%", "motion": "stretches Fe–S antisymmetrically"}, {"frequency_cm-1": 335, "symmetry": "E (⊥ c)", "relative_intensity": 0, "raman_active": true, "kinetic_energy": "S 83%, Fe 16%", "motion": "stretches Fe–S antisymmetrically"}, {"frequency_cm-1": 363, "symmetry": "B1", "relative_intensity": null, "raman_active": true, "kinetic_energy": "S 99%", "motion": "stretches Fe–S symmetrically"}, {"frequency_cm-1": 364, "symmetry": "E (⊥ c)", "relative_intensity": 13, "raman_active": true, "kinetic_energy": "S 86%", "motion": "stretches Fe–S antisymmetrically"}, {"frequency_cm-1": 374, "symmetry": "A1", "relative_intensity": null, "raman_active": true, "kinetic_energy": "S 99%", "motion": "stretches Fe–S symmetrically"}, {"frequency_cm-1": 376, "symmetry": "B2", "relative_intensity": null, "raman_active": true, "kinetic_energy": "S 84%, Fe 16%", "motion": "stretches Fe–S antisymmetrically"}]}}, "structure": {"cell": {"a": 7.89, "c": 13.5}, "sites": [["Ba", "4a", 0, 0, 0.25], ["Nd", "8h", 0.1619, 0.6619, 0], ["Fe", "4b", 0, 0.5, 0.25], ["S", "4c", 0, 0, 0], ["S", "16l", 0.1484, 0.6484, 0.3643]], "relaxed_in": "r²SCAN", "starting_structure": "a calculated one from the Materials Project"}, "ground_state": {"method": "r²SCAN", "program": "our DFT code", "energy_above_hull_meV_per_atom": 17, "magnetic_order_without_4f_moments": "antiferromagnetic"}, "notes_on_the_results": {"notes": ["Those differ slightly, which adds to the error of any difference between the runs, and can by itself fail a check.", "In r²SCAN the gap is under 0.3 eV, so the crystal was relaxed again in r²SCAN+U, with a U of 2.5 eV on Fe. These results are for that crystal, and the structure that is given is the one from which it began. The new cell is 2.0% larger, with the space group I422, and its gap on the k-mesh is 1.61 eV. Any axes, sites and symmetries in these results are that group's. HSE06 gave no electronic permittivity. The response to a field didn't converge with the k-points of our usual mesh, and no finer one was run. So PBEsol stood in for HSE06, with a U of 3.5 eV on Fe. In our tests PBEsol+U's value was 8 to 34% above HSE06's in seven magnets, and 81% in one with a narrow gap, so it doesn't compare well with another crystal's in HSE06.", "The mode at 138i cm⁻¹ would give the strongest line if its frequency were real. No line or strength counts as a value, since the structure is unstable.", "The Born charges, as means over directions and each element's atoms, are 2.84 for Ba, 4.72 for Nd, 4.12 for Fe and −3.28 for S. A line's dipole needn't follow from the mean Born charges, since their principal values run from 1.31 to 9.38 for Fe and from −5.45 to −1.98 for S.", "An imaginary frequency means that in r²SCAN+U the crystal would distort along that vibration. Moving the atoms along the vibration at 138i cm⁻¹ would lower the space group to I4.", "In r²SCAN+U the crystal relaxed again into space group I422. So the given structure's own values may differ.", "The remaining notes are on the crystal's structure and ground state.", "Calculated moments can open a gap as narrow as this crystal's in one that is really a metal, as r²SCAN's do in TaSe₂, though a real gap may also be wider."]}, "run_times": {"this_property": ["Our DFT code, r²SCAN+U single point, 3 runs (36 atoms, 16 k-points, spin-polarised): 15 to 37 s each on 16 vCPUs, summing to 68 s.", "Our DFT code, r²SCAN+U search for the lowest filling of the orbitals, 2 runs (36 atoms, 4 k-points, spin-polarised, light settings): 13 to 22 min each on 4 vCPUs (Intel Xeon).", "Our DFT code, r²SCAN+U single point (36 atoms, 16 k-points, spin-polarised): 9.0 min on 16 vCPUs (Intel Xeon).", "Our DFT code, r²SCAN+U relaxation, 4 runs (36 atoms, spin-polarised): from 33 s (16 k-points, 2 steps) to 81 s (60 k-points, 2 steps) on 16 vCPUs, summing to 4.2 min.", "Our DFT code, r²SCAN+U single point with band energies, 3 runs (36 atoms, 60 k-points, spin-polarised): from 86 s (bands at 14 k-points) to 3.9 min (bands at 36 k-points) on 16 vCPUs (Intel Xeon), summing to 7.4 min.", "Our DFT code, r²SCAN+U finite-difference Γ-point phonons with their ground state (36 atoms, 16 k-points, spin-polarised): 4.3 h on 16 vCPUs (Intel Xeon).", "Our DFT code, r²SCAN+U single point with Berry-phase polarisation, 30 runs (36 atoms, 48 k-points, spin-polarised): 84 s to 10 min each on 16 vCPUs, summing to 2.9 h.", "Our DFT code, HSE06 single point (36 atoms, 8 k-points, spin-polarised): 65 min on 16 vCPUs (AMD EPYC).", "Our DFT code, HSE06 DFPT permittivity and Born charges with their ground state (36 atoms, 8 k-points, spin-polarised): 3.6 h on 32 vCPUs (Intel Xeon).", "Our DFT code, PBEsol+U single point, 2 runs (36 atoms, 16 k-points, spin-polarised): 4.7 to 20 min each on 4 vCPUs (Intel Xeon).", "Our DFT code, PBEsol+U single point, 2 runs (36 atoms, spin-polarised): 2.4 min (60 k-points) and 6.3 min (16 k-points) on 16 vCPUs (Intel Xeon).", "Our DFT code, PBEsol+U search for the lowest filling of the orbitals (36 atoms, 4 k-points, spin-polarised, light settings): 11 min on 4 vCPUs (Intel Xeon).", "Our DFT code, PBEsol+U single point with band energies, 2 runs (36 atoms, 60 k-points, spin-polarised): 5.1 min (bands at 23 k-points) and 5.5 min (bands at 36 k-points) on 16 vCPUs (Intel Xeon).", "Our DFT code, PBEsol+U DFPT permittivity and Born charges with their ground state (36 atoms, 32 k-points, 144-point k-mesh for the field's response in a reduced basis, spin-polarised): 21 min on 32 vCPUs (Intel Xeon).", "Together these used 274 vCPU-hours."]}}